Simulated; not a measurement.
{"property": "binding energies and charge levels of a defect pair", "host": "fluorite CaF₂", "formula": "CaF2", "space_group": "Fm-3m", "defect": "a vacancy of Ca next to a vacancy of Ca", "symbol": "v_Ca–v_Ca", "method": "The defects' values and the gaps are calculated by DFT, and not measured. The main ones are the hybrid HSE06's, with PBE0's and r²SCAN's beside them where those were obtained. The program is the DFT code (and for some runs version 0.2.0), a plane-wave PAW code, at 420 eV, with one mean-value k-point in each supercell. In every functional the cell is held at r²SCAN's lattice, and the host's sites and the distances between them are r²SCAN's. At each charge r²SCAN relaxed many starts in the small cell (sites, bonds made or broken, spins and random moves), and the best of those in the main cell. HSE06 then relaxed the best few at the charges that might be stable, with further starts where a carrier might settle on one atom. PBE0, whose gap is wider, relaxed HSE06's lowest states again. Charged cells have Kumagai and Oba's correction (Phys. Rev. B 89, 195205), by our own code, with the static permittivity. Band edges are the perfect crystal's in the same functional, a hybrid's from a coarse mesh plus r²SCAN's change to a fine one, and they aren't shifted to the measured gap. As a check of the size, r²SCAN's lowest structures were relaxed again in the large cell. There is no spin–orbit coupling, dispersion term or vibrational energy. Each run's spin is collinear and fixed. Open shells with no net spin were tried only on dangling bonds in a covalent crystal, or where some moments had turned over by themselves. Holes on separate anions were mostly tried only with parallel spins, so their net spin is undecided.", "known_error": "Against 60 measured levels of pairs, most of them in Si and none a deep one in an oxide, this method's HSE06 missed by 0.09 eV on average and by at most 0.42, so close levels or spins may be in the wrong order, and 14 of the 60 came out metastable or at or beyond a band's edge. Against 18 measured binding energies HSE06 missed by 0.21 eV on average and by at most 0.74, nearly always binding too strongly. Other functionals' values weren't checked against measurements. Levels in wide-gap oxides and nitrides are probably less sure, since they move with the share of exact exchange. The large cell moved about 95% of r²SCAN's levels and bindings by 0.09 eV or less, though it tends to move a layered host's further. Searching 61 defects again, with three times the random moves, found a lower state in HSE06 for 5 of them, by 0.2 to 0.5 eV, and at 7 of 183 stable charges.", "definitions": "The two parts are nearest neighbours of their kinds of site, and an interstitial lies beside its partner or on an atom beside it. A binding energy is the separate parts' energy less the pair's, so it's positive where they attract. At a fixed charge the parts share it in the cheapest way that their counted states allow, which may leave a hole (h⁺) or an electron (e⁻) to the crystal. At a given Fermi level each has its own stable charge, and electrons come and go at that level. A neutral defect is the lowest of its neutral state and its charged ones with their carriers given to the crystal, at the band's edge or self-trapped. Each charge has the lowest sites, shape and spin that were found for it, so a level may join states on unlike sites. Levels are thermodynamic. Stable charges, structures and unlabelled values are HSE06's. A level at or just beyond an edge is of a localised state, and may lie inside the real gap, above all where HSE06's is too narrow. Another functional's values are for the same charges, from its own valence band, and may lie outside its own gap. They're left out where no such state was obtained in it, or its lowest isn't counted. A state isn't counted if a carrier has over 30% of its weight spread on the far half of the atoms, so shallow, hydrogen-like levels are missing, and such a donor or acceptor shows as charged across the gap. Nor is one in which the host breaks down at an extreme charge, by joining its anions with more holes than the parts bring or by further atoms leaving their sites, though most that have a milder charge's shape do count, as do most pairs with v_O at +2. Such states weren't searched in full. A state's energy is its cell's less the perfect cell's, with its electrons exchanged at the valence band's top and no reservoir for its atoms. Its nearest atoms are in Å from its middle. An atom's moment is the spin in its share of the cell, which can be a neighbour's dangling bond's. A small v is a vacancy.", "notes_with_values_in_HSE06_unless_they_name_another_method": ["Some of these results are doubtful; see the notes after them."], "band_gap_eV": {"HSE06": 9.45, "PBE0": 10.22, "r2SCAN": 8.03}, "binding_energies": {"at_fixed_charge": [{"reaction": "v_Ca(0) + v_Ca(0) → v_Ca–v_Ca(0)", "binding_eV": {"HSE06": 1.31, "PBE0": 1.32, "r2SCAN": 1.17, "r2SCAN_in_the_large_cell": 1.25}}, {"reaction": "v_Ca(-1) + v_Ca(0) → v_Ca–v_Ca(-1)", "binding_eV": {"HSE06": 1.41, "PBE0": 1.41, "r2SCAN": 1.16, "r2SCAN_in_the_large_cell": 1.16}}, {"reaction": "v_Ca(-1) + v_Ca(-1) → v_Ca–v_Ca(-2)", "binding_eV": {"HSE06": 1.28, "PBE0": 1.28, "r2SCAN": 0.74, "r2SCAN_in_the_large_cell": 0.68}}, {"reaction": "v_Ca(-2) + v_Ca(-1) → v_Ca–v_Ca(-3)", "binding_eV": {"HSE06": -0.41, "PBE0": -0.42, "r2SCAN": -0.5, "r2SCAN_in_the_large_cell": -0.53}}, {"reaction": "v_Ca(-2) + v_Ca(-2) → v_Ca–v_Ca(-4)", "binding_eV": {"HSE06": -2.21, "PBE0": -2.22, "r2SCAN": -2.19, "r2SCAN_in_the_large_cell": -2.17}}], "by_fermi_level_in_HSE06": [{"fermi_level": "the host's own trapped hole's", "reaction": "v_Ca(+1) + v_Ca(+1) + 2 e⁻ → v_Ca–v_Ca(0)", "binding_eV": {"HSE06": -0.13}}, {"fermi_level": "mid-gap", "reaction": "v_Ca(-2) + v_Ca(-2) → v_Ca–v_Ca(-4)", "binding_eV": {"HSE06": -2.21}}, {"fermi_level": "the conduction band's bottom", "reaction": "v_Ca(-2) + v_Ca(-2) → v_Ca–v_Ca(-4)", "binding_eV": {"HSE06": -2.21}}], "between_neutral_defects_in_HSE06": {"binding_eV": {"HSE06": 1.31}, "with_their_carriers_in_the_crystal": []}}, "stable_charges_in_HSE06": [0, -1, -2, -3, -4], "charge_transition_levels": [{"transition": "(0/-1)", "above_valence_band_eV": {"HSE06": 1.55, "PBE0": 1.94, "r2SCAN": 0.44, "r2SCAN_in_the_large_cell": 0.45}, "below_conduction_band_in_HSE06_eV": 7.9}, {"transition": "(-1/-2)", "above_valence_band_eV": {"HSE06": 1.77, "PBE0": 2.16, "r2SCAN": 0.85, "r2SCAN_in_the_large_cell": 0.85}, "below_conduction_band_in_HSE06_eV": 7.68}, {"transition": "(-2/-3)", "above_valence_band_eV": {"HSE06": 3.54, "PBE0": 3.94, "r2SCAN": 2.24, "r2SCAN_in_the_large_cell": 2.2}, "below_conduction_band_in_HSE06_eV": 5.92}, {"transition": "(-3/-4)", "above_valence_band_eV": {"HSE06": 3.64, "PBE0": 4.03, "r2SCAN": 2.69, "r2SCAN_in_the_large_cell": 2.62}, "below_conduction_band_in_HSE06_eV": 5.81}], "parts_alone": {"v_Ca": {"stable_charges_in_HSE06": [1, 0, -1, -2], "charge_transition_levels": [{"transition": "(+1/0)", "above_valence_band_eV": {"HSE06": 1.12, "r2SCAN": 0.13}, "below_conduction_band_in_HSE06_eV": 8.33}, {"transition": "(0/-1)", "above_valence_band_eV": {"HSE06": 1.64, "PBE0": 2.04, "r2SCAN": 0.42, "r2SCAN_in_the_large_cell": 0.37}, "below_conduction_band_in_HSE06_eV": 7.81}, {"transition": "(-1/-2)", "above_valence_band_eV": {"HSE06": 1.84, "PBE0": 2.23, "r2SCAN": 1.0, "r2SCAN_in_the_large_cell": 0.99}, "below_conduction_band_in_HSE06_eV": 7.61}]}}, "states": [{"method": "HSE06", "charge": 0, "stable_for_fermi_levels_eV": [0.0, 1.55], "net_spin_μB": 0, "structure": "One F lies between the sites, with 1 F at 1.41 Å. One F lies between the sites, with 1 F at 1.39 Å. One F lies between the sites, with 1 F at 1.39 Å. One F lies between the sites, with 1 F at 1.41 Å and 1 Ca at 2.44 Å. An 8-fold site of Ca is empty, 4.90 Å from the F, 1.42 Å from the F and 2.36 Å from the F. A 4-fold site of F is empty, 3.09 Å from the F, 1.24 Å from the F and 1.79 Å from the F. A 4-fold site of F is empty, 3.49 Å from the F, 1.79 Å from the F and 1.19 Å from the F. An 8-fold site of Ca is empty, 1.21 Å from the F, 2.54 Å from the F and 1.66 Å from the F. A 4-fold site of F is empty, 1.35 Å from the F, 4.56 Å from the F and 3.90 Å from the F. A 4-fold site of F is empty, 2.11 Å from the F, 4.74 Å from the F and 3.66 Å from the F.", "energy_eV": {"HSE06": 3663.629}, "of_which_Kumagai_Oba_correction_eV": 0, "nearest_atoms": ["F 1.41 -0.46 -0.74", "F -1.16 -0.28 1.65", "F -1.06 0.35 0.41", "F 1.26 0.25 -1.95", "F 1.76 -1.48 1.08", "F 1.68 3.77 -1.65", "F -0.97 3.79 1.00", "F 1.69 -3.75 -1.68", "F -0.86 -1.46 3.76", "Ca 3.29 0.04 -3.28", "F -0.95 -3.78 0.98", "Ca -2.44 2.75 -0.42", "F 4.21 1.40 -1.72", "F -1.07 1.53 -1.76", "F 4.21 -1.35 -1.74", "Ca 0.45 -2.73 2.47", "Ca 0.48 2.77 2.46", "Ca -2.42 -2.74 -0.45", "Ca 3.13 -2.78 -0.23", "F 1.75 1.40 -4.22", "F 1.79 1.54 1.07", "Ca 0.23 2.82 -3.12", "Ca 3.15 2.83 -0.21", "F -1.03 -1.52 -1.78", "F -3.77 1.50 0.89", "F 1.77 -1.36 -4.25"], "next_state_found": {"method": "HSE06", "higher_by_eV": {"HSE06": 0.08}, "net_spin_μB": 2, "structure": "One F lies between the sites, with 1 F at 1.39 Å. One F lies between the sites, with 1 F at 1.39 Å. An 8-fold site of Ca is empty, 2.47 Å from the F and 1.51 Å from the F. An 8-fold site of Ca is empty, 1.50 Å from the F and 2.47 Å from the F. A 4-fold site of F is empty, 1.78 Å from the F and 1.22 Å from the F. A 4-fold site of F is empty, 1.22 Å from the F and 1.78 Å from the F. Those two atoms are 1.39 Å apart. Its largest moments, in μB, are 0.56 on F, 0.55 on F, 0.43 on F and 0.43 on F."}}, {"method": "HSE06", "charge": -1, "stable_for_fermi_levels_eV": [1.55, 1.77], "net_spin_μB": 1, "structure": "One F lies between the sites, with 1 F at 1.39 Å. One F lies between the sites, with 1 F at 1.39 Å. An 8-fold site of Ca is empty, 2.46 Å from the F and 1.53 Å from the F. An 8-fold site of Ca is empty, 1.51 Å from the F and 2.46 Å from the F. A 4-fold site of F is empty, 1.77 Å from the F and 1.21 Å from the F. A 4-fold site of F is empty, 1.22 Å from the F and 1.79 Å from the F. Those two atoms are 1.39 Å apart. Its largest moments, in μB, are 0.52 on F and 0.47 on F.", "energy_eV": {"HSE06": 3665.178}, "of_which_Kumagai_Oba_correction_eV": 0.612, "nearest_atoms": ["F -0.61 0.31 0.08", "F 0.62 -0.32 -0.06", "F -2.66 -0.90 2.64", "F -2.69 1.04 2.70", "F -0.02 -3.76 0.01", "F -0.01 3.79 0.01", "F 2.77 -1.48 0.11", "Ca 1.45 -2.72 1.44", "Ca -1.44 2.74 -1.46", "F -2.77 1.50 -0.13", "Ca -1.46 -2.74 -1.47", "Ca 1.45 2.77 1.45", "F -0.12 1.48 -2.75", "F 0.12 -1.48 2.76", "F -0.13 -1.50 -2.76", "F 0.13 1.53 2.77", "F 2.77 1.54 0.13", "F 2.85 -1.47 -2.86", "F -2.80 -1.53 -0.14", "F 2.85 1.49 -2.85"], "next_state_found": {"method": "HSE06", "higher_by_eV": {"HSE06": 0.31}, "net_spin_μB": 1, "structure": "One F lies between the sites, with 1 F at 1.91 Å and 1 Ca at 2.30 Å. One F lies between the sites, with 1 F at 1.39 Å and 1 Ca at 2.72 Å. An 8-fold site of Ca is empty, 1.85 Å from the F and 2.58 Å from the F. A 4-fold site of F is empty, 1.16 Å from the F and 2.10 Å from the F. An 8-fold site of Ca is empty, 3.42 Å from the F and 1.56 Å from the F. A 4-fold site of F is empty, 5.75 Å from the F and 3.40 Å from the F. Those two atoms are 2.75 Å apart. Of the host's other atoms, these have drawn apart: Ca–F from 2.35 to 3.29 Å. Its largest moments, in μB, are 0.61 on F and 0.37 on F."}}, {"method": "HSE06", "charge": -2, "stable_for_fermi_levels_eV": [1.77, 3.54], "net_spin_μB": 0, "structure": "One F lies between the sites, with 1 F at 1.39 Å. One F lies between the sites, with 1 F at 1.39 Å. A 4-fold site of F is empty, 1.21 Å from the F and 1.78 Å from the F. A 4-fold site of F is empty, 1.79 Å from the F and 1.22 Å from the F. An 8-fold site of Ca is empty, 1.51 Å from the F and 2.46 Å from the F. An 8-fold site of Ca is empty, 2.46 Å from the F and 1.52 Å from the F. Those two atoms are 1.39 Å apart.", "energy_eV": {"HSE06": 3666.945}, "of_which_Kumagai_Oba_correction_eV": 1.567, "nearest_atoms": ["F 0.62 0.32 0.08", "F -0.61 -0.31 -0.07", "F 0.00 -3.78 0.00", "F 0.00 3.78 0.00", "Ca -1.44 -2.75 1.44", "Ca 1.44 2.75 -1.45", "Ca 1.46 -2.74 -1.44", "F 2.77 1.51 -0.13", "Ca -1.47 2.75 1.44", "F -2.77 -1.51 0.12", "F 0.11 1.49 -2.73", "F -0.12 -1.49 2.73", "F 0.13 -1.49 -2.73", "F -0.14 1.49 2.73", "F 2.78 -1.50 -0.13", "F -2.79 1.50 0.13", "F 2.85 1.48 2.83", "F -2.85 -1.48 -2.83", "F -2.86 1.48 -2.84", "F 2.86 -1.49 2.84"], "next_state_found": {"method": "HSE06", "higher_by_eV": {"HSE06": 0.78}, "net_spin_μB": 2, "structure": "An 8-fold site of Ca is empty. An 8-fold site of Ca is empty. The two empty sites are 3.85 Å apart. Of the host's other atoms, these have drawn apart: Ca–F from 2.35 to 3.06 Å. Its largest moments, in μB, are 0.68 on F, 0.68 on F, 0.32 on F and 0.32 on F."}}, {"method": "HSE06", "charge": -3, "stable_for_fermi_levels_eV": [3.54, 3.64], "net_spin_μB": 1, "structure": "An 8-fold site of Ca is empty. An 8-fold site of Ca is empty. The two empty sites are 3.85 Å apart. Its largest moments, in μB, are 0.49 on F and 0.49 on F.", "energy_eV": {"HSE06": 3670.482}, "of_which_Kumagai_Oba_correction_eV": 3.151, "nearest_atoms": ["F -0.01 0.99 0.01", "F 0.00 -0.98 0.00", "F 2.88 -1.49 0.12", "F -2.88 1.49 -0.12", "F -2.86 -1.49 2.86", "F 2.86 1.49 -2.86", "F -2.86 1.49 2.87", "F 2.86 -1.49 -2.87", "F 0.13 1.49 2.88", "F -0.13 -1.49 -2.88", "F -0.14 1.50 -2.88", "F 0.14 -1.50 2.88", "F 2.89 1.51 0.13", "F -2.89 -1.51 -0.13"], "next_state_found": {"method": "HSE06", "higher_by_eV": {"HSE06": 0.27}, "net_spin_μB": 1, "structure": "An 8-fold site of Ca is empty. An 8-fold site of Ca is empty. The two empty sites are 3.85 Å apart. Its largest moments, in μB, are 0.68 on F and 0.31 on F."}}, {"method": "HSE06", "charge": -4, "stable_for_fermi_levels_eV": [3.64, 9.45], "net_spin_μB": 0, "structure": "An 8-fold site of Ca is empty. An 8-fold site of Ca is empty. The two empty sites are 3.85 Å apart.", "energy_eV": {"HSE06": 3674.123}, "of_which_Kumagai_Oba_correction_eV": 5.164, "nearest_atoms": ["F 0.01 0.01 -1.60", "F -0.01 -0.01 1.60", "F -2.86 2.87 -1.49", "F 2.86 -2.87 1.49", "F -2.87 2.87 1.50", "F 2.87 -2.87 -1.50", "F 2.92 0.14 1.48", "F -2.92 -0.14 -1.48", "F -0.15 -2.92 -1.50", "F 0.15 2.92 1.50", "F 2.92 0.14 -1.52", "F -2.92 -0.14 1.52", "F -0.16 -2.92 1.53", "F 0.16 2.92 -1.53"]}], "search": {"charges_tried": [-6, -5, -4, -3, -2, -1, 0, 1, 2], "r2SCAN_relaxations_in_the_small_cell": 457, "r2SCAN_relaxations_in_the_main_cell": 74, "HSE06_relaxations": 77}, "host_crystal": {"lattice": "relaxed in r²SCAN", "primitive_cell_Å": ["2.7193 -2.7193 0.0000", "-2.7193 0.0000 -2.7193", "2.7193 2.7193 0.0000"], "atoms_Å": ["Ca 0.0000 0.0000 0.0000", "F 1.3596 -1.3596 -1.3596", "F 1.3596 1.3596 -1.3596"], "static_permittivity_in_r2SCAN_xx_yy_zz": [7.2, 7.2, 7.2], "supercells": {"small": {"atoms": 72, "nearest_image_Å": 10.2}, "main": {"atoms": 120, "nearest_image_Å": 12.8, "matrix": [[-4, -3, -1], [-2, 2, 1], [-2, -3, -4]], "k_point": [0.23, -0.23, 0.25]}, "large": {"atoms": 240, "nearest_image_Å": 16.3}}}, "notes_on_the_results": {"notes_with_values_in_HSE06_unless_they_name_another_method": ["v_Ca–v_Ca(0) has another spin within 0.1 eV, so its spin is undecided.", "v_Ca–v_Ca(0) has more of the host's atoms off their sites than at -4, so its further carriers may be held by the rearranged host as much as by the defect.", "v_Ca–v_Ca(-1) has more of the host's atoms off their sites than at -4, so its further carriers may be held by the rearranged host as much as by the defect.", "v_Ca–v_Ca(-2) has more of the host's atoms off their sites than at -4, so its further carriers may be held by the rearranged host as much as by the defect.", "v_Ca–v_Ca(-3) has a charge correction of 3.2 eV, so its energy is less sure.", "v_Ca–v_Ca(-4) has a charge correction of 5.2 eV, so its energy is less sure.", "v_Ca–v_Ca(+1) has a state in which atoms of the host have joined or left their sites to take the further holes, which isn't counted. It would lie under the less positive charges for a Fermi level below 1.08 eV.", "v_Ca(+1) has more of the host's atoms off their sites than at -2, so its further carriers may be held by the rearranged host as much as by the defect.", "v_Ca(+1) wasn't searched in full, and its shape wasn't carried to further charges or to pairs, so a pair's binding against it may be too weak.", "v_Ca(0) has more of the host's atoms off their sites than at -2, so its further carriers may be held by the rearranged host as much as by the defect.", "v_Ca(+2) has a state in which atoms of the host have joined or left their sites to take the further holes, which isn't counted. It would lie under the less positive charges for a Fermi level below 0.76 eV.", "In HSE06 the host traps a hole by itself, 0.40 eV from the band's edge, so a further one that a defect holds no more than 0.05 eV deeper isn't counted."]}, "run_times": ["search of many r²SCAN relaxations, four at a time, in the small cell, 12 runs (70 to 71 atoms): 453 to 2,065 s each on 16 vCPUs (AMD EPYC).", "r²SCAN relaxation, in the main cell, 75 runs: 35 to 291 s each on 8 vCPUs (AMD EPYC, Intel Xeon).", "HSE06 band edges, in the primitive cell (3 atoms): 7 s on 32 vCPUs (AMD EPYC).", "r²SCAN band edges, in the primitive cell, 2 runs (3 atoms): 5 to 17 s each on 32 vCPUs (AMD EPYC).", "HSE06 relaxation, in the main cell, 77 runs: 5 to 649 s each on one H100.", "HSE06 relaxation, in the main cell, which ended unfinished, 2 runs: 29 to 31 s each on one H100.", "r²SCAN relaxation, in the large cell, 7 runs: 4 to 9 s each on one H100.", "PBE0 relaxation, in the main cell, 7 runs: 5 to 7 s each on one H100.", "PBE0 band edges, in the primitive cell (3 atoms): 6 s on 32 vCPUs (AMD EPYC)."]}